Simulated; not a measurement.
{"formula": "Cd2TeSe", "space_group": "R3m", "property": "Seebeck coefficient against doping and temperature", "of": {"carriers": "holes"}, "method": {"name": "Boltzmann equation at a constant relaxation time, on HSE06's bands with spin–orbit coupling, as our own script fitted them to its levels and r²SCAN's", "program": "The DFT code and BoltzTraP2 26.3.1", "known_error": "In our tests on 16 doped crystals with gaps under 1 eV in r²SCAN, it missed 66 measured coefficients by 20 μV/K in the median, and nine in ten by under 70."}, "notes": ["BoltzTraP2 interpolated the bands from 142 k-points that symmetry leaves distinct, and misses further points near the edges by about 1 meV.", "Each mass is that of one parabolic band with as many holes and the same conductivity or Seebeck coefficient. Those are of the holes alone, and count the undoped crystal's own among them.", "The values without an axis are for grains of all orientations side by side.", "While one sign of carrier conducts, the coefficient depends on how the relaxation time changes with energy, and not on its length. The second set of values has scattering in proportion to the density of states, which in doped crystals missed measurements by more, nearly always falling short, and sometimes had the wrong sign.", "The highest power factor is sought among the dopings of 10¹⁷ to 10²¹ per cm³ that give the coefficient the carriers' own sign, and leave the Fermi level within 0.5 eV of the gap.", "Doping only moves the Fermi level in the static crystal's bands, which is crude at 10²¹ per cm³. Phonon drag and polarons are left out, and whether the crystal can be so doped or so heated isn't calculated.", "The remaining notes are on the crystal's structure and ground state.", "Without spin–orbit coupling, a narrow gap in r²SCAN+rVV10 of a compound of Sb, Te, Hg or Tl can be too wide as well as too narrow.", "With spin–orbit coupling a gap in r²SCAN+rVV10 is usually too narrow, so it needn't be nearer the real one than the gap without."], "caution": "Some of these results are doubtful; see the notes after them.", "structure": {"cell": {"a": 4.462, "c": 21.862}, "sites": [["Cd", "3a", 0, 0, 0], ["Cd", "3a", 0, 0, 0.4894], ["Te", "3a", 0, 0, 0.6184], ["Se", "3a", 0, 0, 0.1207]], "relaxed_in": "r²SCAN+rVV10", "starting_structure": "a calculated one from the Alexandria database"}, "values": {"net_doping_per_cm3": [1e+18, 1e+19, 1e+20, 1e+21], "seebeck_coefficient_microvolt_per_K": {"300 K": [382, 199, 77, 25], "600 K": [498, 305, 142, 49], "900 K": [496, 372, 194, 74]}, "seebeck_coefficient_with_scattering_by_density_of_states_microvolt_per_K": {"300 K": [307, 128, 21, 8], "600 K": [412, 221, 67, 15], "900 K": [39, 277, 112, 24]}, "seebeck_coefficient_by_axis_microvolt_per_K": {"a": {"300 K": [382, 198, 78, 23], "600 K": [498, 305, 142, 46], "900 K": [515, 371, 192, 70]}, "c": {"300 K": [391, 204, 65, 42], "600 K": [505, 313, 158, 80], "900 K": [217, 404, 240, 114]}}, "conductivity_over_relaxation_time_1e18_per_ohm_m_s": {"300 K": [0.088, 0.82, 5.7, 31], "600 K": [0.065, 0.63, 5.1, 30], "900 K": [0.056, 0.51, 4.5, 30]}, "conductivity_over_relaxation_time_by_axis_1e18_per_ohm_m_s": {"a": {"300 K": [0.13, 1.2, 8.2, 42], "600 K": [0.093, 0.9, 7.3, 41], "900 K": [0.078, 0.73, 6.5, 40]}, "c": {"300 K": [0.011, 0.11, 0.74, 8.7], "600 K": [0.0085, 0.083, 0.68, 8.5], "900 K": [0.011, 0.075, 0.69, 8.5]}}, "undoped_seebeck_coefficient_microvolt_per_K": {"600 K": -368, "900 K": -274}, "undoped_seebeck_coefficient_with_scattering_by_density_of_states_microvolt_per_K": {"600 K": -650, "900 K": -445}, "undoped_seebeck_coefficient_by_axis_microvolt_per_K": {"a": {"600 K": -248, "900 K": -191}, "c": {"600 K": -694, "900 K": -490}}, "undoped_conductivity_over_relaxation_time_1e18_per_ohm_m_s": {"600 K": 0.0014, "900 K": 0.032}, "undoped_conductivity_over_relaxation_time_by_axis_1e18_per_ohm_m_s": {"a": {"600 K": 0.0015, "900 K": 0.034}, "c": {"600 K": 0.0011, "900 K": 0.026}}, "undoped_carriers_of_each_sign_per_cm3": {"600 K": 4900000000000000.0, "900 K": 1.3e+17}, "fermi_level_below_the_valence_band_top_eV": {"300 K": [-0.05, 0.02, 0.14, 0.43], "600 K": [-0.17, -0.05, 0.11, 0.42], "900 K": [-0.32, -0.14, 0.07, 0.41]}, "conductivity_mass_in_electron_masses": {"300 K": [0.32, 0.35, 0.49, 0.91], "600 K": [0.44, 0.45, 0.55, 0.92], "900 K": [0.54, 0.55, 0.62, 0.95]}, "seebeck_mass_in_electron_masses": {"300 K": [0.42, 0.44, 0.58, 0.82], "600 K": [0.52, 0.53, 0.61, 0.83], "900 K": [0.6, 0.61, 0.66, 0.85]}, "highest_power_factor_over_relaxation_time_1e10_W_per_m_K2_s": {"300 K": 3.6, "600 K": 10, "900 K": 19}, "doping_at_that_power_factor_per_cm3": {"300 K": 3e+19, "600 K": 1e+20, "900 K": 3e+20}, "seebeck_coefficient_at_that_power_factor_microvolt_per_K": {"300 K": 126, "600 K": 132, "900 K": 134}, "gap_of_these_bands_eV": 0.77}, "ground_state": {"method": "r²SCAN+rVV10", "program": "dft", "energy_above_hull_meV_per_atom": 19, "magnetic_order": "none"}, "notes_on_the_results": {"notes": ["The bands are r²SCAN's, corrected by a fit to HSE06's own levels at 46 k-points. Near the edges the fit misses a point that is left out of it by about 1 meV, on average.", "The bands have a gap of 0.77 eV, against a gap of 0.42 eV in r²SCAN with spin–orbit coupling.", "Within 0.3 eV of their top, the valence bands have maxima at Γ (one valley) and at Γ (one valley, 0.28 eV lower).", "The undoped crystal's own electrons and holes change the coefficient by 10 μV/K or more up to 10¹⁸ per cm³ at 900 K, and the second set's often at heavier doping and lower temperature too. Those values hang on the gap, and on giving electrons and holes the same relaxation time.", "The undoped values hang on the gap, and the coefficient above all on the assumption that electrons and holes have the same relaxation time. At 600 K they hold only for a perfect crystal, since a real one's defects can outnumber so few carriers. At 300 K the gap is too wide for the sums to give them."]}, "run_times": {"this_property": ["r²SCAN single point, 2 runs (4 atoms): 4 s (108 k-points) and 9 s (338 k-points) on 4 vCPUs (AMD EPYC).", "r²SCAN single point with band energies, 2 runs (4 atoms, 196 k-points): 7 s (bands at 3 k-points) and 12 s (bands at 98 k-points) on 4 vCPUs (AMD EPYC).", "r²SCAN+SOC single point with band energies, 3 runs (4 atoms, 196 k-points): from 14 s (bands at 8 k-points) to 21 s (bands at 42 k-points) on 4 vCPUs (AMD EPYC), summing to 51 s.", "r²SCAN+SOC single point with band energies, 2 runs (4 atoms, 196 k-points): 11 s (bands at 48 k-points) and 12 s (bands at 54 k-points) on 16 vCPUs (AMD EPYC).", "Gaussian-process model of a hybrid's correction to the bands, 3 runs: 1 s each on 4 vCPUs (Intel Xeon), summing to 3 s.", "HSE06+SOC single point with band energies, 2 runs (4 atoms, 49 k-points, light settings): 83 s (bands at 21 k-points) and 84 s (bands at 17 k-points) on 16 vCPUs (AMD EPYC).", "BoltzTraP2, band interpolation and Boltzmann transport (4 atoms, 8 bands, 142 irreducible k-points): 10 s on 4 vCPUs (Intel Xeon).", "BoltzTraP2, band interpolation and search for valleys (4 atoms, 8 bands, 142 irreducible k-points): 10 s on 4 vCPUs (Intel Xeon).", "Together these used 58 vCPU-minutes."]}}